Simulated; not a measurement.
{"formula": "KAg(NO3)2", "space_group": "C2/c", "property": "spin–orbit splittings at the band edges", "method": {"name": "r²SCAN with spin–orbit coupling", "program": "dft", "known_error": "In our tests on 11 semiconductors with no atom heavier than tellurium, r²SCAN's split-off energies were typically 5% under the measured ones (in Carrier and Wei, arXiv:cond-mat/0403409), while its gaps are usually too narrow, and its spin splittings have had only one test against measurement (Sakano et al., arXiv:1205.3005)."}, "notes": ["The bands, and so the gap, were made self-consistent with spin–orbit coupling, with no atom moved.", "The crystal has an inversion, which with time reversal keeps every level twofold, so no band's spins are split.", "Coordinates of k are in the reciprocal axes of the conventional cell.", "The remaining notes are on the crystal's structure and ground state.", "r²SCAN puts Cu's and Ag's filled d levels too high, so such a compound's gap is typically 0.8 to 1.5 eV too narrow, and can close."], "values": {"r²SCAN_gap_without_the_coupling_eV": 2.54, "r²SCAN_gap_with_the_coupling_eV": 2.5, "valence_top_at": "Γ", "conduction_bottom_at": "near k = (0.02, 0.98, −0.01)", "valence_spin_splitting_meV": 0, "valence_spin_splitting_coefficient_α_eV_Å": 0, "conduction_spin_splitting_meV": 0, "conduction_spin_splitting_coefficient_α_eV_Å": 0}, "structure": {"cell": {"a": 9.234, "b": 10.049, "c": 6.562, "beta": 107.23}, "sites": [["K", "4e", 0, 0.1105, 0.25], ["Ag", "4e", 0, 0.6387, 0.25], ["N", "8f", 0.2324, 0.3953, 0.1952], ["O", "8f", 0.136, 0.3089, 0.1068], ["O", "8f", 0.1428, 0.1396, 0.6789], ["O", "8f", 0.2051, 0.4836, 0.6549]], "relaxed_in": "r²SCAN", "starting_structure": "a calculated one from the Alexandria database"}, "ground_state": {"method": "r²SCAN", "program": "dft", "energy_above_hull_meV_per_atom": 23, "magnetic_order": "none"}, "notes_on_the_results": {"notes": ["Without the coupling, neither edge is a threefold level that lies clear of the other bands, so no split-off energy is given.", "The remaining notes are on the crystal's structure and ground state.", "The crystal lies 23 meV per atom above another structure of this formula, a measured one (COD 1509419) in space group P2_1/c."]}, "run_times": {"this_property": ["r²SCAN+SOC single point with band energies (20 atoms, 40 k-points, with a search for the band edges over many further k-points): 22 s on 16 vCPUs (Intel Xeon)."]}}